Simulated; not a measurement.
{"formula": "Gd6C3Cl5", "space_group": "C2/m", "property": "band gap", "method": {"name": "HSE06, without phonons or spin–orbit coupling", "program": "dft", "known_error": "In our tests HSE06 left no gap in two magnets that are measured to have one of about 1 eV or more."}, "notes": ["The calculation keeps the crystal's symmetry, so it could miss a gap that needs orbitals or charges to order, or atoms to pair.", "The remaining notes are on the crystal's structure and ground state.", "Without a U, r²SCAN can turn an insulating oxide or halide with moments into a metal.", "r²SCAN can choose the wrong magnetic order in a metal."], "caution": "The crystal's structure or ground state is in some doubt; see the notes after the results.", "values": {"band_gap_eV": 0.0}, "structure": {"cell": {"a": 16.5, "b": 3.696, "c": 12.822, "beta": 127.56}, "sites": [["Gd", "4i", 0.072, 0, 0.7176], ["Gd", "4i", 0.1819, 0, 0.0439], ["Gd", "4i", 0.4556, 0, 0.8405], ["C", "2a", 0, 0, 0], ["C", "4i", 0.3761, 0, 0.1277], ["Cl", "2d", 0, 0.5, 0.5], ["Cl", "4i", 0.1242, 0, 0.3696], ["Cl", "4i", 0.2496, 0, 0.7445]], "relaxed_in": "r²SCAN", "starting_structure": "a measured one from the Crystallography Open Database"}, "ground_state": {"method": "r²SCAN", "program": "dft", "energy_above_hull_meV_per_atom": 0, "band_gap_eV": 0.0, "magnetic_order": "antiferromagnetic", "kind_of_order_is_decided_in_this_method": false}, "notes_on_the_results": {"notes": ["The remaining notes are on the crystal's structure and ground state.", "The magnetic order is undecided, since the lowest states are too close to rank with confidence."]}, "run_times": {"this_property": ["HSE06 single point with band energies, 2 runs (28 atoms, 30 k-points, bands at 8 k-points, spin-polarised): 25 to 31 min each on 32 vCPUs (AMD EPYC).", "PBEsol+U single point, 2 runs (28 atoms, 4 k-points, spin-polarised): 22 s each on 4 vCPUs (AMD EPYC).", "PBEsol+U search for the lowest filling of the orbitals (28 atoms, 4 k-points, spin-polarised, light settings): 80 s on 4 vCPUs (AMD EPYC).", "Together these used 30 vCPU-hours."]}}